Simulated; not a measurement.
{"formula": "C10H10FNO3S", "space_group": "P-1", "property": "electric field gradients and quadrupole couplings", "method": {"name": "r²SCAN+rVV10", "program": "dft", "known_error": "In our tests on 74 crystals, 83 quadrupole couplings of various elements lay typically 10% from the measured ones, and within 25% four times in five, though small ones can be far off."}, "notes": ["The gradients are for atoms at rest. Vzz is the tensor's principal value of largest size. A coupling is the size of eQVzz/h, for the isotope's tabulated quadrupole moment Q (Stone, IAEA, INDC(NDS)-0833, 2021). A site's number counts its element's sites in the structure's order.", "Our tests had no ²H, and no ¹⁴N in a molecule. Where water or a CH₃, NH₃ or NH₄ group turns, a measured coupling is an average, and can be far smaller."], "caution": "The crystal's structure or ground state is in some doubt; see the notes after the results.", "structure": {"cell": {"a": 7.291, "b": 8.323, "c": 8.851, "alpha": 105.5, "beta": 98.3, "gamma": 95.66}, "sites": [["C", "2i", 0.0202, 0.2566, 0.0905], ["C", "2i", 0.0878, 0.454, 0.7518], ["C", "2i", 0.2369, 0.0255, 0.6204], ["C", "2i", 0.279, 0.069, 0.7858], ["C", "2i", 0.3293, 0.105, 0.3735], ["C", "2i", 0.3372, 0.1185, 0.5423], ["C", "2i", 0.4197, 0.2017, 0.8706], ["C", "2i", 0.4785, 0.253, 0.6261], ["C", "2i", 0.4801, 0.2513, 0.3698], ["C", "2i", 0.4822, 0.7079, 0.21], ["H", "2i", 0.0293, 0.6073, 0.2103], ["H", "2i", 0.0812, 0.1441, 0.0982], ["H", "2i", 0.1114, 0.7774, 0.9944], ["H", "2i", 0.1196, 0.3426, 0.0584], ["H", "2i", 0.1184, 0.3766, 0.6407], ["H", "2i", 0.1297, 0.9212, 0.553], ["H", "2i", 0.213, 0.4868, 0.8435], ["H", "2i", 0.2049, -0.001, 0.8507], ["H", "2i", 0.3331, 0.5707, 0.4378], ["H", "2i", 0.4538, 0.2343, 0.9996], ["O", "2i", 0.1614, 0.4023, 0.3962], ["O", "2i", 0.2339, 0.0044, 0.2567], ["O", "2i", 0.4841, 0.7108, 0.7469], ["N", "2i", 0.4383, 0.673, 0.4751], ["S", "2i", 0.027, 0.6449, 0.7149], ["F", "2i", 0.3441, 0.5808, 0.1274]], "relaxed_in": "r²SCAN+rVV10", "starting_structure": "a measured one from the Crystallography Open Database"}, "values": {"sites": {"C1": {"Vzz_1e21_V_per_m2": 2.13, "asymmetry": 0.15}, "C2": {"Vzz_1e21_V_per_m2": 2.32, "asymmetry": 0.25}, "C3": {"Vzz_1e21_V_per_m2": 3.15, "asymmetry": 0.13}, "C4": {"Vzz_1e21_V_per_m2": 2.46, "asymmetry": 0.1}, "C5": {"Vzz_1e21_V_per_m2": 4.58, "asymmetry": 0.11}, "C6": {"Vzz_1e21_V_per_m2": 1.47, "asymmetry": 0.32}, "C7": {"Vzz_1e21_V_per_m2": 3.22, "asymmetry": 0.31}, "C8": {"Vzz_1e21_V_per_m2": -2.69, "asymmetry": 0.36}, "C9": {"Vzz_1e21_V_per_m2": 3.44, "asymmetry": 0.53}, "C10": {"Vzz_1e21_V_per_m2": 4.47, "asymmetry": 0.68}, "H1": {"Vzz_1e21_V_per_m2": 2.78, "asymmetry": 0.02, "isotope": "2H", "quadrupole_coupling_size_MHz": 0.192, "highest_NQR_line_MHz": 0.145}, "H2": {"Vzz_1e21_V_per_m2": 2.71, "asymmetry": 0.04, "isotope": "2H", "quadrupole_coupling_size_MHz": 0.188, "highest_NQR_line_MHz": 0.142}, "H3": {"Vzz_1e21_V_per_m2": 2.75, "asymmetry": 0.03, "isotope": "2H", "quadrupole_coupling_size_MHz": 0.19, "highest_NQR_line_MHz": 0.144}, "H4": {"Vzz_1e21_V_per_m2": 2.81, "asymmetry": 0.03, "isotope": "2H", "quadrupole_coupling_size_MHz": 0.194, "highest_NQR_line_MHz": 0.147}, "H5": {"Vzz_1e21_V_per_m2": 2.72, "asymmetry": 0.02, "isotope": "2H", "quadrupole_coupling_size_MHz": 0.188, "highest_NQR_line_MHz": 0.142}, "H6": {"Vzz_1e21_V_per_m2": 2.87, "asymmetry": 0.05, "isotope": "2H", "quadrupole_coupling_size_MHz": 0.199, "highest_NQR_line_MHz": 0.151}, "H7": {"Vzz_1e21_V_per_m2": 2.8, "asymmetry": 0.04, "isotope": "2H", "quadrupole_coupling_size_MHz": 0.193, "highest_NQR_line_MHz": 0.147}, "H8": {"Vzz_1e21_V_per_m2": 2.96, "asymmetry": 0.07, "isotope": "2H", "quadrupole_coupling_size_MHz": 0.204, "highest_NQR_line_MHz": 0.157}, "H9": {"Vzz_1e21_V_per_m2": 2.58, "asymmetry": 0.19, "isotope": "2H", "quadrupole_coupling_size_MHz": 0.178, "highest_NQR_line_MHz": 0.142}, "H10": {"Vzz_1e21_V_per_m2": 2.65, "asymmetry": 0.06, "isotope": "2H", "quadrupole_coupling_size_MHz": 0.183, "highest_NQR_line_MHz": 0.14}, "O1": {"Vzz_1e21_V_per_m2": 16.6, "asymmetry": 0.24, "isotope": "17O", "quadrupole_coupling_size_MHz": 10.3, "highest_NQR_line_MHz": 3.04}, "O2": {"Vzz_1e21_V_per_m2": -17.3, "asymmetry": 0.33, "isotope": "17O", "quadrupole_coupling_size_MHz": 10.7, "highest_NQR_line_MHz": 3.15}, "O3": {"Vzz_1e21_V_per_m2": -15.0, "asymmetry": 0.02, "isotope": "17O", "quadrupole_coupling_size_MHz": 9.3, "highest_NQR_line_MHz": 2.79}, "N": {"Vzz_1e21_V_per_m2": -6.62, "asymmetry": 0.46, "Vzz_axis": "at 88° to the line to its nearest atom, an H", "isotope": "14N", "quadrupole_coupling_size_MHz": 3.27, "highest_NQR_line_MHz": 2.83}, "S": {"Vzz_1e21_V_per_m2": -20.3, "asymmetry": 0.36, "isotope": "33S", "quadrupole_coupling_size_MHz": 34.1, "highest_NQR_line_MHz": 17.4}, "F": {"Vzz_1e21_V_per_m2": 27.5, "asymmetry": 0.13}}}, "ground_state": {"method": "r²SCAN+rVV10", "program": "dft", "energy_above_hull_meV_per_atom": 276, "magnetic_order": "none"}, "notes_on_the_results": {"notes": ["By Löwdin's projections, N's p orbital along the axis of Vzz holds 1.58 electrons, and the two across it 1.24 each on average. These counts move charge from anions to cations, so they compare only between sites with like neighbours, and to about 0.03 electron. In our tests such counts followed large changes of a gradient, but not always those of about 10%.", "The remaining notes are on the crystal's structure and ground state.", "Its volume ends 5% smaller than in the measured structure from which it began. The calculation leaves out thermal and zero-point expansion.", "In our tests on crystals of molecules, so narrow a gap in r²SCAN+rVV10 was typically 25 to 40% narrower than HSE06's, which may itself be too narrow."]}, "run_times": {"this_property": ["r²SCAN+rVV10 single point with electric field gradients (52 atoms, 96 k-points): 14 s on 16 vCPUs (AMD EPYC).", "r²SCAN+rVV10 single point (52 atoms, 96 k-points): 60 s on 16 vCPUs (Intel Xeon).", "Together these used 20 vCPU-minutes."]}}